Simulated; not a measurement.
{"film": "amorphous In–Ga–Zn oxide (In:Ga:Zn = 3:1:1)", "defect": "one H in an oxygen vacancy", "method": "Plane-wave PAW DFT in VASP 6.6.1, with the potentials In_d, Ga_d_GW, Zn, O and H, at 450 eV, in a periodic amorphous cell of about 72 metal atoms, made self-consistent at the one k-point (¼, ¼, ¼). Each run begins with a rough one in PBEsol, which in a charged cell gives a BRMIX warning, as it starts from neutral atoms. Every run is a single point at a structure that r²SCAN relaxed in our DFT code, in a cell that a learned potential had quenched. A defect's structure is a minimum from a search about one site. It needn't be the lowest there, nor its charge the stable one. The cell has one defect for about 100 O, and a uniform background cancels any charge. Its O are matched to the perfect film's by the least movement, which also names any vacant site, and a distance from the defect is from the nearest of that site and its H. r²SCAN and LAK are meta-GGAs, and HSE06 is a screened hybrid. A quadrupole coupling, as NMR sees it, is C_Q = eQV_zz/h, where V_zz is the largest principal value in size of the electric field gradient at the nucleus, with the atoms at rest and no spin. η is that tensor's asymmetry, from 0 to 1, and near 1 the sign of C_Q means little. Q is 2.85783 for ²H, −25.58 for ¹⁷O, 772 for ¹¹⁵In, 107 for ⁷¹Ga and 122 for ⁶⁷Zn, in mb (Pyykkö, Mol. Phys. 116, 1328, 2018), the last good to 8%. The cores are frozen, so their polarisation is left out. The atoms described are any H, any hydroxyl's O, the nearest metal to any H on metal and, where electrons are trapped, the nearby metal or pair of metals whose spheres gain most s electrons in r²SCAN. Beside an H, those must also match the metals that hold the electrons in our DFT code. If that leaves no O or no metal, the most changed one is added, which is that within 4 Å whose 1s level the defect moves most, up or down. In, Ga and Zn count as bonded to O within 2.65, 2.35 and 2.5 Å, and to H within 2.45, 2.2 and 2.25, and H to O within 1.3.", "film's_making": "The film is modelled by 8 cubic, periodic and stoichiometric cells of 168 atoms, with no surface and no hydrogen of their own. A learned potential cooled each from a melt, at 10 K/ps from 1,900 to 700 K, at no pressure. r²SCAN relaxed the cells to zero pressure, though a cube keeps a shear stress of about 1 GPa, and aged them: it put a vacancy (neutral, and +2) or a proton at each O, or a hydride beside each metal atom, relaxed, undid that and relaxed again, and kept any form that was over 0.04 eV lower with no O–O or metal–metal bond. A wider search can still find lower ones. A sputtered or ALD film isn't made so, and its structure may differ.", "known_errors": "Against PySCF's r²SCAN with all electrons in 11 small molecules, the gradients at In, Ga and Zn were on average 10 to 12% too small with the usual potentials, and 2 to 4% with semicore ones, which free the next s and p shells. With either they were about 4% too small at O, and 3% too large at H. In four cells of amorphous InGaZnO₄, semicore potentials raised In's by 10%, Ga's by 9% and Zn's by 4%. No value here is corrected for that. In five defects' cells with the usual potentials, a cutoff of 600 eV or four k-points moved an element's in r²SCAN by under 1% on average. No larger cell was tried, and no second code has repeated a film.", "lab_check": "Against seven measured couplings of Zn, Ga and O in crystalline oxides and hydroxides, r²SCAN's median miss was 20%, which misses our bar of 15%, LAK's 20% and HSE06's 18%. r²SCAN's were 20 to 26% too small at three Ga, 43% at the one Zn, and up to 17% too large at three O. With semicore potentials, which we tried afterwards, its median miss was 18%. We found none at In or H, or in a film.", "series": "Quadrupole couplings: single H atoms in oxygen vacancies in amorphous In–Ga–Zn oxide (In:Ga:Zn = 3:1:1)", "cell": {"name": "cell 4, site 160", "atoms_with_no_defect": "In42 Ga14 Zn14 O98", "side_Å": 13.01, "film's_density_g/cm³": 6.27}, "charge": "−1", "hydrogen_is": "H on metal", "metals_about_the_vacant_site_in_the_perfect_film": "In3Ga", "atoms_within_4_Å_of_the_defect_or_described_below,_by_their_numbers_in_this_cell,_xyz_in_Å": "the vacant site: -2.04 0.73 -1.77; H 167: 0.00 0.00 0.00; Ga 44: -2.42 1.66 -0.75; Ga 51: -0.18 -0.20 1.64; In 7: -1.57 -0.96 -0.85; O 166: 1.69 0.95 -0.99; In 24: 2.05 -1.16 -0.28; O 106: -0.37 -2.36 0.50; O 105: -2.08 -0.52 1.28; In 34: 0.18 1.65 -2.45; O 82: -0.34 -0.06 -3.46; O 158: -0.68 2.72 -0.83; O 113: 1.77 -0.70 1.77; O 154: -4.15 2.21 -1.42; O 123: 0.32 1.52 2.23; In 31: 1.20 2.47 0.50; O 83: -3.41 -1.97 -1.15; O 98: -2.77 2.20 1.06; O 165: -1.00 2.81 -4.19; O 160: -0.60 -1.40 3.13; O 133: 1.80 -2.14 -2.08; O 137: -0.97 -2.81 -1.99; In 26: -1.09 0.90 -5.25; O 104: -3.06 0.15 -5.31; Ga 54: -3.36 0.65 1.86; In 18: -2.84 -2.89 -2.89; In 33: -1.88 -2.74 2.01; In 39: -5.98 1.24 -1.60; O 88: -2.85 4.62 -1.74", "about_this_form": ["A wider search in r²SCAN has since found a lower form at this site and charge.", "Its H is bonded as at charge +1, and metals nearby trap the two further electrons. Except in Ga-rich films with no In, such forms nearly always lie over their site's form at +1 in HSE06, even with the Fermi level at the conduction edge."], "nuclei": [{"nucleus": "²H of atom 167", "is": "an H on metal", "neighbours_(and_how_many_O_each_metal_has)": "Ga at 1.66 Å (4 O), In at 2.03 Å (4 O), In at 2.37 Å (5 O); nearest O at 2.18 and 2.44 Å", "C_Q_MHz": {"r²SCAN": 0.041, "LAK": 0.043, "HSE06": 0.044}, "η": {"r²SCAN": 0.5, "LAK": 0.52, "HSE06": 0.47}}, {"nucleus": "¹⁷O of atom 165", "is": "the most changed O within 4 Å", "neighbours_(and_how_many_O_each_metal_has)": "Zn at 2.18 Å (5 O), In at 2.18 Å (5 O), In at 2.19 Å (6 O), In at 2.41 Å (5 O)", "from_the_defect_Å": 3.36, "in_the_perfect_film": "In at 2.12 Å (5 O), In at 2.14 Å (6 O), In at 2.14 Å (5 O)", "moved_from_there_Å": 0.39, "in_the_perfect_film_in_r²SCAN": {"C_Q_MHz": 4.63, "η": 0.72}, "C_Q_MHz": {"r²SCAN": -2.88, "LAK": -2.68, "HSE06": -3.1}, "η": {"r²SCAN": 0.21, "LAK": 0.14, "HSE06": 0.26}}, {"nucleus": "⁷¹Ga of atom 51", "is": "the nearest metal to an H on metal", "neighbours": "O at 1.88, 1.96, 1.96 and 2.01 Å; H at 1.66 Å; nearest metal In at 2.95 Å", "from_the_defect_Å": 1.66, "in_the_perfect_film": "O at 1.88, 1.93, 1.98, 1.99 and 2.00 Å; nearest metal In at 2.94 Å", "moved_from_there_Å": 0.13, "in_the_perfect_film_in_r²SCAN": {"C_Q_MHz": -10.4, "η": 0.78}, "C_Q_MHz": {"r²SCAN": 14.2, "LAK": 14.3, "HSE06": 14.4}, "η": {"r²SCAN": 0.3, "LAK": 0.29, "HSE06": 0.27}}, {"nucleus": "⁷¹Ga of atom 44", "is": "a metal with a share of the trapped electrons", "neighbours": "O at 1.92, 1.94 and 2.04 Å; nearest metal In at 2.76 Å", "from_the_defect_Å": 1.43, "in_the_perfect_film": "O at 1.81, 1.85, 1.87 and 1.95 Å; nearest metal In at 2.96 Å", "moved_from_there_Å": 0.46, "s_electrons_gained_in_r²SCAN": 0.14, "in_the_perfect_film_in_r²SCAN": {"C_Q_MHz": 33.3, "η": 0.47}, "C_Q_MHz": {"r²SCAN": 23.9, "LAK": 24.6, "HSE06": 24.5}, "η": {"r²SCAN": 0.86, "LAK": 0.93, "HSE06": 0.88}}, {"nucleus": "¹¹⁵In of atom 7", "is": "a metal with a share of the trapped electrons", "neighbours": "O at 2.12, 2.23, 2.25 and 2.28 Å; H at 2.03 Å; nearest metal Ga at 2.76 Å", "from_the_defect_Å": 1.98, "in_the_perfect_film": "O at 2.08, 2.15, 2.15, 2.18, 2.22 and 2.32 Å; nearest metal Ga at 2.94 Å", "moved_from_there_Å": 0.2, "s_electrons_gained_in_r²SCAN": 0.08, "in_the_perfect_film_in_r²SCAN": {"C_Q_MHz": 180, "η": 0.72}, "C_Q_MHz": {"r²SCAN": 215, "LAK": 219, "HSE06": 230}, "η": {"r²SCAN": 0.5, "LAK": 0.53, "HSE06": 0.52}}], "other_atoms_within_4_Å": {"columns": "the atom (and its neighbours), its distance from the defect in Å, C_Q in MHz in the perfect film in r²SCAN, the same here in r²SCAN, LAK and HSE06, and η here in r²SCAN", "rows": ["O 166 (In4, was In3Ga) 2.18 -1.07 3.48 3.36 3.64 0.75", "In 24 (5 O and 1 H, was 6 O) 2.37 187 -227 -227 -239 0.64", "O 106 (In3, was In4) 2.44 2.45 1.97 1.87 2.08 0.38", "O 105 (In2Ga2) 2.50 3.13 2.31 2.29 2.39 0.47", "In 34 (5 O) 2.50 201 -212 -211 -225 0.24", "O 82 (In3) 2.52 4.86 4.59 4.23 4.94 0.66", "O 158 (In3Ga) 2.59 2.53 2.80 2.64 2.93 0.37", "O 113 (In3Ga) 2.60 -1.35 -2.78 -2.56 -2.97 0.45", "O 154 (InGa2) 2.60 6.07 6.19 5.76 6.41 0.41", "O 123 (In2Ga) 2.72 3.08 3.78 3.53 3.84 0.37", "In 31 (6 O) 2.80 -197 155 153 164 0.60", "O 83 (In2Zn) 3.08 4.79 4.90 4.45 5.17 0.56", "O 98 (InGa2) 3.27 6.18 6.11 5.71 6.32 0.29", "O 160 (In3Ga) 3.48 1.74 1.99 1.97 2.00 0.62", "O 133 (In4) 3.49 -2.79 -3.08 -2.88 -3.24 0.28", "O 137 (In4) 3.57 -2.29 -2.14 -2.14 -2.16 0.87", "In 26 (6 O) 3.62 130 -111 -108 -118 0.14", "O 104 (In2Ga) 3.73 5.41 5.34 4.91 5.59 0.37", "Ga 54 (4 O) 3.86 10.9 9.3 9.3 9.7 0.56", "In 18 (5 O) 3.87 328 329 324 346 0.51", "In 33 (6 O) 3.89 184 163 161 172 0.78", "In 39 (5 O) 3.97 157 153 152 161 0.08", "O 88 (In2Ga) 3.98 3.55 -2.97 -2.82 -3.09 0.67"]}, "run_times": ["r²SCAN ground state, with core levels and field gradients, in VASP, 2 runs (168 atoms): 799 to 842 s each on 16 vCPUs (AMD EPYC).", "LAK ground state, with core levels and field gradients, in VASP (168 atoms): 742 s on 16 vCPUs (AMD EPYC).", "HSE06 ground state, with core levels and field gradients, in VASP (168 atoms): 2,493 s on 16 vCPUs (AMD EPYC)."]}